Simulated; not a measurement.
{"series": "Permittivity and gap: Ruddlesden–Popper Sr₅Ti₄O₁₃ with n times 1 La for Sr and 1 Al for Ti, in the lowest arrangement found, stress-free", "what_changes": "the share", "about": "These values are gathered from the members' own records, and the series may have further members that aren't given here. A pair of members is compared in the methods that have both. The methods disagree on it if two put it in opposite orders, each by more than any stated margin, and it's otherwise too close to tell if one is within that margin. Signs are counted likewise. A percentage is null where the mean size is within the margin. Agreement between methods doesn't show that they're right.", "quantities": [{"quantity": "1000 over the mean static permittivity", "methods_and_checks": [{"for": ["n = 0"], "about": "DFT in VASP at 0 K, in small ordered cells, from structures that the learned potential PET-MAD proposed. Each functional has its own relaxations. A ferroelectric cell's permittivity is that of one frozen domain. So a dopant or strain that makes it more polar can lower it here, and yet raise it at room temperature, by bringing the Curie point nearer. No such permittivity has a check against measurements. Of the checks against measurements that bear on such cells, r²SCAN+rVV10 passed 2 and missed 2, as the members' records say."}, {"for": ["n = 1 in 2 formula units, Sr₉LaTi₇AlO₂₆", "n = 2 in 2 formula units, Sr₈La₂Ti₆Al₂O₂₆"], "about": "DFT in VASP at 0 K, in small ordered cells, from structures that the learned potential PET-MAD proposed. Each functional has its own relaxations. A ferroelectric cell's permittivity is that of one frozen domain. So a dopant or strain that makes it more polar can lower it here, and yet raise it at room temperature, by bringing the Curie point nearer. No such permittivity has a check against measurements. Of the checks against measurements that bear on such cells, r²SCAN+rVV10 passed 2 and missed 3, as the members' records say. It missed the check of changes with doping and alloying. A doped cell is one arrangement in one shape of cell, either of which can decide the sign of a change."}]}, {"quantity": "the permittivity between fields of ±1 MV/cm along the most polarisable axis", "methods_and_checks": [{"for": ["n = 0"], "about": "DFT in VASP at 0 K, in small ordered cells, from structures that the learned potential PET-MAD proposed. Each functional has its own relaxations. Of the checks against measurements that bear on such cells, r²SCAN+rVV10 passed none and missed 1, as the members' records say."}, {"for": ["n = 1 in 2 formula units, Sr₉LaTi₇AlO₂₆", "n = 2 in 2 formula units, Sr₈La₂Ti₆Al₂O₂₆"], "about": "DFT in VASP at 0 K, in small ordered cells, from structures that the learned potential PET-MAD proposed. Each functional has its own relaxations. Of the checks against measurements that bear on such cells, r²SCAN+rVV10 passed none and missed 1, as the members' records say. A doped cell is one arrangement in one shape of cell, either of which can decide the sign of a change."}], "agreement": {"margin": 4.5, "all methods": {"on_each_pair's_order": {"agree": 3, "disagree": 0}}, "LDA against r²SCAN+rVV10": {"on_each_pair's_order": {"agree": 3, "disagree": 0}, "mean_difference": -9.53, "mean_absolute_difference_as_percent_of_the_mean_size": 8.3}}}, {"quantity": "the gap, in eV", "methods_and_checks": [{"for": ["n = 0"], "about": "DFT in VASP at 0 K, in small ordered cells, from structures that the learned potential PET-MAD proposed. Each functional has its own relaxations, but for the hybrids and any G₀W₀, which are on the r²SCAN+rVV10 structures. Of the checks against measurements that bear on such cells, HSE06 passed 1 and missed none, as the members' records say."}, {"for": ["n = 1 in 2 formula units, Sr₉LaTi₇AlO₂₆", "n = 2 in 2 formula units, Sr₈La₂Ti₆Al₂O₂₆"], "about": "DFT in VASP at 0 K, in small ordered cells, from structures that the learned potential PET-MAD proposed. Each functional has its own relaxations, but for the hybrids and any G₀W₀, which are on the r²SCAN+rVV10 structures. Of the checks against measurements that bear on such cells, HSE06 passed 1 and missed none, as the members' records say. A doped cell is one arrangement in one shape of cell, either of which can decide the sign of a change."}], "agreement": {"margin": 0.02, "all methods": {"on_each_pair's_order": {"agree": 3, "disagree": 0}}, "LDA against r²SCAN+rVV10": {"on_each_pair's_order": {"agree": 3, "disagree": 0}, "mean_difference": -0.393, "mean_absolute_difference_as_percent_of_the_mean_size": 17.8}, "HSE06 against r²SCAN+rVV10": {"on_each_pair's_order": {"agree": 3, "disagree": 0}, "mean_difference": 1.13, "mean_absolute_difference_as_percent_of_the_mean_size": 51.0}, "dielectric-dependent hybrid against r²SCAN+rVV10": {"on_each_pair's_order": {"agree": 3, "disagree": 0}, "mean_difference": 1.21, "mean_absolute_difference_as_percent_of_the_mean_size": 54.9}}}]}